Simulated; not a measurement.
{"formula": "Mg2ZrZn", "space_group": "Pmma", "property": "magnetic ground state among collinear orders", "method": {"name": "r²SCAN", "program": "dft", "known_error": "On metals with no moment on V to Ni or in an f shell in our tests, it told rightly whether a magnet has a net moment or is an antiferromagnet in 4 of 7, gave moments to 7 of 18 that have no magnetic order, and made weak magnets' moments several times too large. Its competing phases and elements may have used any of our builds. Put on one zero, their energies agreed within 0.13 meV per atom in nine of ten, but about one magnetic run in fifty ended in another state."}, "notes": ["The moments are spins alone, and a site's is that within a sphere whose radius is about 0.4 of its atom's shortest bond."], "caution": "Some of these results are doubtful; see the notes after them.", "structure": {"cell": {"a": 4.779, "b": 3.369, "c": 9.895}, "sites": [["Mg", "2e", 0.25, 0, 0.1394], ["Mg", "2f", 0.25, 0.5, 0.8717], ["Zr", "2e", 0.25, 0, 0.6067], ["Zn", "2f", 0.25, 0.5, 0.359]], "relaxed_in": "r²SCAN", "starting_structure": "a calculated one from the Alexandria database"}, "values": {"magnetic_order": "antiferromagnetic", "kind_of_order_is_decided_in_this_method": false, "net_moment_μB_per_formula_unit": 0.0, "site_moments_μB": {"Zr": [0.37, -0.37]}, "list_of_orders": [{"order": "the ground state's order (spins opposed in none of the Zr–Zr pairs at 3.23 Å, all at 3.35 Å and none at 8.13 Å)", "energy_meV_per_magnetic_atom": -1.4}, {"order": "spins opposed in none of the Zr–Zr pairs at 3.23 Å, none at 3.35 Å and all at 8.13 Å", "energy_meV_per_magnetic_atom": -0.8}, {"order": "spins opposed in none of the Zr–Zr pairs at 3.23 Å, all at 3.35 Å and all at 8.13 Å", "energy_meV_per_magnetic_atom": -0.5}, {"order": "parallel spins", "energy_meV_per_magnetic_atom": 0}]}, "ground_state": {"method": "r²SCAN", "program": "dft", "energy_above_hull_meV_per_atom": 71}, "notes_on_the_results": {"notes": ["By their coarse meshes of k-points, the list's energies can be several meV off.", "The magnetic order is undecided, since the lowest states are too close to rank with confidence. One of them has a net moment of 0.5 μB per formula unit, and the values are for another. Spins are parallel out to 3.19 Å, and opposed in all of the Zr–Zr pairs at 3.37 Å and in all at 4.64 Å. The spins form alternating (010) layers, 3.4 Å apart. DFT often gives a metal weak moments that the real one lacks, so this one's may not be real.", "This is the lowest state found from 13 collinear starts. The list's distances and energies, per Zr, are from rougher runs with fewer k-points, on the structure relaxed from parallel spins. With the two compared states relaxed and with the full k-points, this state lies 3.1 meV per Zr below parallel spins. The list leaves out further states, from +3.0 up."]}}